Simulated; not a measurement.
{"formula": "Y2Sc2CBi2", "space_group": "I4/mmm", "property": "optical response and colour of a metal", "method": {"name": "r²SCAN", "program": "dft", "known_error": "In our tests on 21 metals, its reflectance near 633 nm missed the measured one by 4 percentage points in the median, but by 19 to 28 in copper, TiN and AuAl₂, and in an earlier test by 38 in VN."}, "notes": ["The spectrum is that of independent particles, without local fields or spin–orbit coupling. The free electrons' damping isn't calculated, but taken as 0.1 eV. The transitions between bands are smeared by 0.1 eV, and their lifetimes, which would smooth peaks and dips, are left out.", "A reflectance is a flat surface's at normal incidence, and the colour is that of its mirror reflection in daylight. They and ε are means over polarisations. The film is free-standing and has that mean ε, and the sunlight is AM1.5G. The sphere is far smaller than the wavelength, and a value for a range is a mean over photon energy. The dip is the lowest clear local minimum from 390 to 750 nm, and its place is only rough.", "These are the figures of the magnetic order that is given, and can change much with that order. The plasma energy and colour can be far off if the moments are false.", "The lowest plasmon is taken as the first energy at which ε₁ rises through zero with an ε₂ under 2, or under 5 if that zero is sharp. The strongest peak of energy loss can lie far higher. Over 8 eV ε₁ often grazes zero, so the plasmon can be many eV wide, and another zero could have counted. Its energy hasn't been tested against measurement."], "caution": "The crystal's structure or ground state is in some doubt; see the notes after the results.", "structure": {"cell": {"a": 4.549, "c": 15.95}, "sites": [["Y", "4e", 0, 0, 0.1574], ["Sc", "4c", 0, 0.5, 0], ["C", "2a", 0, 0, 0], ["Bi", "4e", 0, 0, 0.3602]], "relaxed_in": "r²SCAN", "starting_structure": "a calculated one from the Alexandria database"}, "values": {"unscreened_plasma_energy_of_free_electrons_eV": 2.69, "least_unscreened_plasma_energy_over_polarisations_eV": 2.53, "polarisation_of_plasmon_and_onset": "none, as they are those of the mean ε", "lowest_plasmon_eV": 15.04, "interband_onset_eV": null, "reflectance_percent": {"450 nm": 41, "550 nm": 34, "633 nm": 33, "650 nm": 34}, "permittivity_at_633_nm": {"ε1": 6.3, "ε2": 8.6}, "dip_in_reflectance": {"wavelength_nm": 610, "reflectance_percent": 33}, "interband_ε2": {"0.5 eV": 30, "0.75 eV": 22, "1 eV": 17, "1.25 eV": 13, "1.5 eV": 10, "2 eV": 8.4, "3 eV": 13, "5 eV": 11}, "colour_CIELAB": {"L*": 66, "a*": 1, "b*": -7, "C*": 7}, "sunlight_absorbed_by_an_opaque_piece_percent": 58, "daylight_through_a_10_nm_film_percent": 42, "width_of_hyperbolic_range_eV": 0.0, "absorption_of_a_small_sphere_in_water_um2_per_um3": {"400 to 700 nm": 12, "700 to 1350 nm": 8.6}, "mean_interband_ε2_from_800_to_2500_nm": 18}, "ground_state": {"method": "r²SCAN", "program": "dft", "energy_above_hull_meV_per_atom": 0, "magnetic_order": "ferromagnetic"}, "notes_on_the_results": {"notes": ["The free electrons' plasma energy is 2.69 eV (2.8 across c and 2.5 along c). The mean ε₁ first rises through zero at 0.97 eV, but with an ε₂ of 18 that is too damped to count as a plasmon. The lowest zero that is sharp, or has little loss, is the plasmon at 15.04 eV.", "Up to 8 eV, the mean ε₂ of the transitions between bands has local peaks of 13 at 3.1 eV and 12 at 4.8 eV. It is already over 1 at 0.3 eV, the lowest energy that is looked at, so no onset is given. A clear window, in which it stays under 1 just above the plasmon, is looked for only where the plasmon lies under 5 eV.", "At 633 nm, depending on the polarisation, it reflects 33% across c and 35% along c, a contrast of 2 points.", "The absorption of a small sphere of it in water has no strong, clear peak between 0.5 and 5 eV, but rises to 44 μm² per μm³ by 5 eV. The sphere's plasmon needs ε₁ near −3.5 and a small ε₂.", "From 0.71 eV to 1.41 eV, ε₁ is negative for one polarisation and positive for another, and that is the widest of several such stretches. But to count as hyperbolic it has to be larger in size than ε₂ in both, and no such range is 0.05 eV wide. Within that stretch it comes nearest at 0.80 eV, where ε is −4.0 + 26i across c and 2.3 + 15i along c.", "The remaining notes are on the crystal's structure and ground state.", "DFT often gives a metal weak moments that the real one lacks, so this one's may not be real."]}, "run_times": {"this_property": ["r²SCAN single point with independent-particle optics (7 atoms, 512 k-points, 67 empty bands, k·p interpolation between the k-points, spin-polarised): 14 min on 4 vCPUs (AMD EPYC)."]}}